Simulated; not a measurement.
{"formula": "MgW4O12", "space_group": "P1", "property": "refractive index and optical absorption", "method": {"name": "r²SCAN+U by independent particles, moved to HSE06's gap, without excitons, local fields, phonons or spin–orbit coupling", "program": "dft", "known_error": "We have no test on magnets, and in our tests on 54 other crystals with direct gaps over 1.2 eV, it missed the refractive index measured below the gap by 3% on average."}, "notes": ["Those differ slightly, which adds to the error of any difference between the runs, and can by itself fail a check.", "In a magnet one shift for all transitions is crude, and those within an ion's own shell, which colour many such crystals, are missing. If p, d or f levels of W form a band edge, spin–orbit coupling mixes them, which can brighten a weak or forbidden transition, though not one that parity forbids, and can shrink the spread between polarisations.", "Spin–orbit coupling, which is left out, may change the gap and this spectrum.", "The onsets share the error of HSE06's gap. In our one test on a magnet of a 4d or 5d metal HSE06's gap was about 2 eV wider than the measured one, and in 44 magnetic insulators of 3d metals it missed by 0.7 eV on average.", "The remaining notes are on the crystal's structure and ground state.", "The gap in r²SCAN+U may be too narrow, but a U on Mo or W can also open a gap in a crystal that is really a metal.", "The magnetic orders were compared without spin–orbit coupling, which is strong on W, and can change which is lowest.", "r²SCAN+U can choose the wrong magnetic order, or give one to a crystal that really has none.", "A U can give moments to a compound with one d electron that really has none, as it does the metal SrVO₃, and VO₂, whose ions really pair."], "caution": "Some of these results are doubtful; see the notes after them.", "structure": {"cell": {"a": 5.142, "b": 5.41, "c": 7.443, "alpha": 89.39, "beta": 89.9, "gamma": 90.19}, "sites": [["Mg", "1a", 0.004, -0.0034, 0.0026], ["W", "1a", 0.4913, 0.0405, 0.2688], ["W", "1a", 0.493, 0.0793, 0.757], ["W", "1a", 0.9778, 0.5308, 0.2635], ["W", "1a", 0.9873, 0.564, 0.7566], ["O", "1a", 0.0806, 0.5418, 0.5009], ["O", "1a", 0.1682, 0.2583, 0.1956], ["O", "1a", 0.1739, 0.2553, 0.8222], ["O", "1a", 0.2584, 0.7931, 0.2077], ["O", "1a", 0.2538, 0.7898, 0.8106], ["O", "1a", 0.3926, 0.0664, 0.5051], ["O", "1a", 0.6092, 0.0827, 0.0199], ["O", "1a", 0.6774, 0.3627, 0.3038], ["O", "1a", 0.6825, 0.3824, 0.7226], ["O", "1a", 0.7705, 0.8525, 0.3133], ["O", "1a", 0.7673, 0.8719, 0.7204], ["O", "1a", 0.8966, 0.6132, 0.0198]], "relaxed_in": "r²SCAN+U (U = 3 eV on W)", "starting_structure": "a calculated one from the Materials Project"}, "values": {"refractive_index_at_long_wavelengths": 2.94, "electronic_permittivity": 8.65, "refractive_index_at_589_nm": 2.08, "refractive_index_at_589_nm_by_polarisation": {"at 12° from c": 1.97, "at 24° from a": 2.13, "at 26° from b": 2.21}, "birefringence_at_long_wavelengths": 0.525, "birefringence_at_589_nm": 0.236, "abbe_number": null, "onset_of_direct_absorption_at_1_per_μm_eV": 0.97, "onset_above_band_gap_eV": 0.43, "onset_of_direct_absorption_at_10_per_μm_eV": 1.21, "direct_absorption_at_589_nm_per_μm": 17, "efficiency_of_an_ideal_solar_cell_0.5_μm_thick_by_direct_absorption_percent": 13.4}, "ground_state": {"method": "r²SCAN+U", "program": "dft", "energy_above_hull_meV_per_atom": 79, "magnetic_order": "antiferromagnetic"}, "notes_on_the_results": {"notes": ["Every transition is moved down by 0.18 eV, which makes the least direct gap 0.63 eV, as in HSE06. The band gap in HSE06 is 0.54 eV, and without phonons nothing is absorbed between the two.", "The transition across r²SCAN+U's least direct gap is weak: its Kane energy 2|p|²/m is 0.05 eV, as a mean over polarisations. No transition at that point up to 3.0 eV higher has a mean Kane energy of 1 eV.", "Direct absorption that is under 1 per μm, but can still matter in a thick piece, begins at the least direct gap of 0.63 eV.", "Some polarisation reaches 1 per μm at 0.76 eV, and at 1.08 eV all of them do, a spread of 0.32 eV. The first polarisation lies at 46° from a and the last at 40° from a, 77° apart.", "Up to 8 eV, the mean ε₂, smoothed, has peaks of 10 at 1.4 eV and 8.0 at 4.8 eV.", "Light of 589 nm lies above the direct gap, so the index there is the real part of a complex one, which we haven't tested and which can change fast with the wavelength. The mean index doesn't rise from 656 nm to 486, where it is 2.05 and 2.00, so it has no Abbe number.", "Sunlight (AM1.5G) offers 65.1 mA/cm² above the band gap of 0.54 eV, of which a film 500 nm thick on a mirror, with no reflection at its front, absorbs 52.9 by direct transitions. With only the radiative loss of a perfect absorber with that gap, a film's efficiency would be 13.4%.", "Where absorption is strong near so narrow a direct gap, a small error in that gap changes the index greatly, even at long wavelengths. So the index, the permittivity and any birefringence may be far off.", "HSE06 can hold up moments and open a false gap in a compound of a 4d or 5d metal that is really a metal, as many ruthenates and molybdates are.", "The remaining notes are on the crystal's structure and ground state.", "In rougher runs, whose k-points may differ, another magnetic order has nearly the lowest one's energy, and a gap in r²SCAN+U that is about 0.3 eV narrower.", "The ground state's band edges weren't searched for again with spin–orbit coupling, so its gap with that may be too wide."]}, "run_times": {"this_property": ["HSE06 single point with band energies (34 atoms, 16 k-points, bands at 4 k-points, spin-polarised): 1.8 min on 16 vCPUs (AMD EPYC 9R45).", "PBEsol+U single point (34 atoms, 8 k-points, spin-polarised): 7 s on 16 vCPUs (AMD EPYC).", "PBEsol+U single point (34 atoms, 8 k-points, spin-polarised): 11 s on 4 vCPUs (Intel Xeon 6975P-C).", "PBEsol+U search for the lowest filling of the orbitals (34 atoms, 8 k-points, spin-polarised, light settings): 58 s on 16 vCPUs (AMD EPYC).", "HSE06 single point with band energies (34 atoms, 16 k-points, bands at 4 k-points, spin-polarised): 8.3 min on 16 vCPUs (AMD EPYC).", "r²SCAN+U single point with independent-particle optics, 2 runs (34 atoms, 96 k-points, spin-polarised): 1.9 min (1 k-point for the optics, 83 empty bands) and 82 min (133 empty bands) on 16 vCPUs (AMD EPYC).", "Together these used 25 vCPU-hours."]}}